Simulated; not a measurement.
{"formula": "SiC", "space_group": "P6_3mc", "property": "point defect", "of": {"defect": "interstitial Li"}, "method": {"name": "r²SCAN supercell at one k-point, searched from several starting structures in PBEsol, corrected for its size, and set against HSE06's band edges, with the energies of the states that are stable or nearly so from a larger supercell of 228 atoms", "program": "VASP 6.6.1, with our DFT code for the band edges and the permittivity, and pydefect 0.10.1 for the correction", "known_error": "This sort of defect wasn't checked systematically, but donors' levels deeper than 0.1 eV were 0.4 eV from measured ones on average, and anion vacancies' 0.6 eV; formation energies were 0.5 eV off for Schottky and Frenkel pairs, nearly all in halides, and a like calculation of neutral oxygen vacancies was 0.8 eV off; those tests had no larger supercell."}, "notes": ["Charges from +1 to −1 were calculated, in a supercell of 108 atoms whose images lie 9.2 Å apart. There, at one mean-value k-point, away from Γ, VASP relaxed 23 defect structures with PBEsol, and then, with r²SCAN, the best at each charge that the defect held. A relaxation stops, often at its first step in the second functional, once it is predicted to gain under 4 meV more in the first or 8 meV in the second, and that gain is counted. One that runs out of steps may have up to 50 meV left. The size correction (after Kumagai and Oba) uses a static permittivity of 9.8 to 10.2 by axis.", "Only its likeliest places were calculated, so a lower one may have been missed. Only the nearest neighbours are listed, so longer bonds may be left out. HSE06 often makes so wide a gap too narrow, by a few tenths of an eV or, in the widest, by over 2 eV, so levels may lie further from one edge or both than is given, and one just inside the true gap may be missed. The edges' error also passes into the formation energies of charged states, and of those with a shallow or localised carrier.", "The remaining notes are on the crystal's structure and ground state.", "The gap in r²SCAN is typically 20 to 30% too narrow, by our tests."], "caution": "The crystal's structure or ground state is in some doubt; see the notes after the results.", "structure": {"cell": {"a": 3.078, "c": 15.106}, "sites": [["Si", "2a", 0, 0, 0], ["Si", "2b", "1/3", "2/3", 0.1668], ["Si", "2b", "1/3", "2/3", 0.8333], ["C", "2a", 0, 0, 0.3746], ["C", "2b", "1/3", "2/3", 0.0418], ["C", "2b", "1/3", "2/3", 0.7083]], "relaxed_in": "r²SCAN", "starting_structure": "a measured one from the Crystallography Open Database"}, "values": {"host_band_gap_eV": 2.92, "stable_charges": [1, 0], "transition_levels": [{"charges": "+1/0", "above_valence_band_eV": 2.83, "below_conduction_band_eV": 0.08, "kind": "shallow donor"}], "formation_energy_with_fermi_level_at_valence_band_top_eV": {"+1": -0.17, "0": 2.67}, "formation_energy_with_fermi_level_in_mid_gap_eV": 1.29, "growth_for_these_energies": {"favours_the_defect": "most", "chemical_potentials_from_elements_at_0_K_eV": {"Li": -0.17}, "in_equilibrium_with": ["solid Li₄C₃ from OQMD", "solid Li₁₃Si₄ from the Materials Project"]}}, "ground_state": {"method": "r²SCAN", "program": "our DFT code", "energy_above_hull_meV_per_atom": 0, "magnetic_order": "none"}, "notes_on_the_results": {"notes": ["Aligned by the mean electrostatic potential, HSE06's valence-band top lies 0.49 eV below r²SCAN's, and its conduction-band bottom 0.03 eV above r²SCAN's, whose gap is 2.40 eV with the supercell's settings. Unless it is said below, a deep level stays put while those edges move, so its depth changes by that edge's shift.", "With r²SCAN, VASP also relaxed the states that are stable or nearly so in a larger supercell, of 228 atoms whose images lie 13.4 Å apart, and corrected them likewise. That changed their energies by −0.01 eV at +1 and −0.17 eV at 0. The results include those changes, while the structures and any other state's energy are the first cell's. Counting from the valence-band top, the first cell alone gave (+1/0) shallow, about 0.081 eV from the conduction-band bottom by a hydrogen-like model.", "The level (+1/0) is shallow: no deeper state of its electron was found by a search that began in PBEsol, and a hydrogen-like model with a calculated band mass of 0.58 free-electron masses binds it by roughly 0.081 eV.", "At a charge of +1, it has 4 C at 1.89 Å and 6 Si at 2.26 Å.", "From its element at 0 K, whatever else that would form, it costs 0.17 eV less.", "With the Fermi level less than 0.17 eV above the valence-band top its energy is below zero, so it would form until it had pushed the Fermi level back.", "The remaining notes are on the crystal's structure and ground state.", "One structure of this formula that might lie lower, SiC (a second form in space group R3m, with 98 atoms in its primitive cell), went uncalculated, so the energy above the hull may be too low."]}, "run_times": {"this_property": ["Our DFT code, r²SCAN single point (12 atoms, 128 k-points): 3 s on 4 vCPUs (AMD EPYC).", "Our DFT code, HSE06 single point (12 atoms, 128 k-points): 12 s on 16 vCPUs (AMD EPYC).", "Our DFT code, r²SCAN single point with band energies (12 atoms, 200 k-points, bands at 4 k-points): 6 s on 4 vCPUs (AMD EPYC).", "Our DFT code, r²SCAN DFPT Γ-point phonons, permittivity and Born charges with their ground state (12 atoms, 128 k-points, 128-point k-mesh for the density and further k-points of its own for the field's response): 23 s on 16 vCPUs (AMD EPYC).", "pydefect, finite-size charge corrections, 23 runs: 1 to 4 s each on 4 vCPUs, summing to 65 s.", "Its runs, timed or not, include those on the perfect crystal, and any on an element, but not those behind its hull of competing phases."]}}